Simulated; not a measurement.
{"film": "amorphous In–Ga oxide (In:Ga = 1:1)", "defect": "two H in an oxygen vacancy", "method": "Plane-wave PAW DFT in VASP 6.6.1, with the potentials In_d, Ga_d_GW, Zn, O and H, at 450 eV, in a periodic amorphous cell of about 72 metal atoms, made self-consistent at the one k-point (¼, ¼, ¼). Each run begins with a rough one in PBEsol, which in a charged cell gives a BRMIX warning, as it starts from neutral atoms. Every run is a single point at a structure that r²SCAN relaxed in our DFT code, in a cell that a learned potential had quenched. A defect's structure is a minimum from a search about one site. It needn't be the lowest there, nor its charge the stable one. The cell has one defect for about 100 O, and a uniform background cancels any charge. Its O are matched to the perfect film's by the least movement, which also names any vacant site, and a distance from the defect is from the nearest of that site and its H. r²SCAN and LAK are meta-GGAs, and HSE06 is a screened hybrid. A quadrupole coupling, as NMR sees it, is C_Q = eQV_zz/h, where V_zz is the largest principal value in size of the electric field gradient at the nucleus, with the atoms at rest and no spin. η is that tensor's asymmetry, from 0 to 1, and near 1 the sign of C_Q means little. Q is 2.85783 for ²H, −25.58 for ¹⁷O, 772 for ¹¹⁵In, 107 for ⁷¹Ga and 122 for ⁶⁷Zn, in mb (Pyykkö, Mol. Phys. 116, 1328, 2018), the last good to 8%. The cores are frozen, so their polarisation is left out. The atoms described are any H, any hydroxyl's O, the nearest metal to any H on metal and, where electrons are trapped, the nearby metal or pair of metals whose spheres gain most s electrons in r²SCAN. Beside an H, those must also match the metals that hold the electrons in our DFT code. If that leaves no O or no metal, the most changed one is added, which is that within 4 Å whose 1s level the defect moves most, up or down. In, Ga and Zn count as bonded to O within 2.65, 2.35 and 2.5 Å, and to H within 2.45, 2.2 and 2.25, and H to O within 1.3.", "film's_making": "The film is modelled by 8 cubic, periodic and stoichiometric cells of 180 atoms, with no surface and no hydrogen of their own. A learned potential cooled each from a melt, at 10 K/ps from 1,900 to 700 K, at no pressure. r²SCAN relaxed the cells to zero pressure, though a cube keeps a shear stress of about 1 GPa, and aged them: it put a vacancy (neutral, and +2) or a proton at each O, or a hydride beside each metal atom, relaxed, undid that and relaxed again, and kept any form that was over 0.04 eV lower with no O–O or metal–metal bond. A wider search can still find lower ones. A sputtered or ALD film isn't made so, and its structure may differ.", "known_errors": "Against PySCF's r²SCAN with all electrons in 11 small molecules, the gradients at In, Ga and Zn were on average 10 to 12% too small with the usual potentials, and 2 to 4% with semicore ones, which free the next s and p shells. With either they were about 4% too small at O, and 3% too large at H. In four cells of amorphous InGaZnO₄, semicore potentials raised In's by 10%, Ga's by 9% and Zn's by 4%. No value here is corrected for that. In five defects' cells with the usual potentials, a cutoff of 600 eV or four k-points moved an element's in r²SCAN by under 1% on average. No larger cell was tried, and no second code has repeated a film.", "lab_check": "Against seven measured couplings of Zn, Ga and O in crystalline oxides and hydroxides, r²SCAN's median miss was 20%, which misses our bar of 15%, LAK's 20% and HSE06's 18%. r²SCAN's were 20 to 26% too small at three Ga, 43% at the one Zn, and up to 17% too large at three O. With semicore potentials, which we tried afterwards, its median miss was 18%. We found none at In or H, or in a film.", "series": "Quadrupole couplings: pairs of H in oxygen vacancies in amorphous In–Ga oxide (In:Ga = 1:1)", "cell": {"name": "cell 5, site 122", "atoms_with_no_defect": "In36 Ga36 O108", "side_Å": 13.21, "film's_density_g/cm³": 6.02}, "charge": "+2", "hydrogen_is": "one H on metal and a hydroxyl", "metals_about_the_vacant_site_in_the_perfect_film": "In2Ga2", "atoms_within_4_Å_of_the_defect_or_described_below,_by_their_numbers_in_this_cell,_xyz_in_Å": "the vacant site: -0.05 -0.56 0.10; H 179: 0.00 0.00 0.00; H 180: 0.30 2.57 0.47; O 86: -0.67 2.44 0.39; Ga 66: -1.27 0.77 -0.76; O 173: 1.81 3.62 1.02; O 152: 0.60 -2.58 -0.08; In 32: 2.05 -0.15 0.84; Ga 45: 0.25 -1.88 -1.73; O 80: 0.83 3.39 -1.78; O 84: -1.14 -0.74 -2.13; In 11: -1.14 3.85 -1.16; O 125: 2.23 1.19 -0.74; In 18: -1.48 2.86 2.44; Ga 47: 0.77 5.17 1.31; O 81: -2.67 0.80 0.45; In 21: 2.75 3.29 -0.81; O 178: 0.23 4.19 2.88; O 76: -0.70 0.98 2.74; Ga 54: 2.26 2.93 2.64; In 25: -2.22 -0.28 2.13; O 82: -0.58 5.43 0.12; O 116: -1.56 -2.21 2.36; O 95: 1.75 -1.12 -2.47; In 15: -0.96 -3.61 1.00; O 87: 1.77 -0.83 2.86; O 112: 3.20 1.41 1.82; Ga 42: 2.27 0.66 -2.47; O 140: -2.05 1.95 -1.96; O 154: 3.25 -1.83 0.44; Ga 64: 2.29 -3.40 0.60; O 161: -2.50 -3.42 -0.53; O 155: -2.68 4.47 1.99; O 78: 2.55 5.45 -0.83; O 88: 1.04 -3.68 2.13; O 109: 1.79 1.76 3.98; O 137: -0.22 -3.56 -2.47", "nuclei": [{"nucleus": "²H of atom 179", "is": "an H on metal", "neighbours_(and_how_many_O_each_metal_has)": "Ga at 1.67 Å (4 O), In at 2.22 Å (4 O); nearest O at 2.52 and 2.56 Å", "C_Q_MHz": {"r²SCAN": 0.061, "LAK": 0.064, "HSE06": 0.063}, "η": {"r²SCAN": 0.09, "LAK": 0.1, "HSE06": 0.08}}, {"nucleus": "²H of atom 180", "is": "a hydroxyl's H", "neighbours_(and_how_many_O_each_metal_has)": "nearest O at 0.978 and 1.93 Å; its O has Ga at 2.12 Å (4 O), In at 2.15 Å (6 O), In at 2.24 Å (6 O)", "C_Q_MHz": {"r²SCAN": 0.254, "LAK": 0.253, "HSE06": 0.255}, "η": {"r²SCAN": 0.01, "LAK": 0.01, "HSE06": 0.01}}, {"nucleus": "¹⁷O of atom 86", "is": "a hydroxyl's O", "neighbours_(and_how_many_O_each_metal_has)": "Ga at 2.12 Å (4 O), In at 2.15 Å (6 O), In at 2.24 Å (6 O); H at 0.978 Å", "from_the_defect_Å": 0.98, "in_the_perfect_film": "Ga at 1.91 Å (5 O), In at 2.09 Å (6 O), In at 2.11 Å (5 O)", "moved_from_there_Å": 0.26, "in_the_perfect_film_in_r²SCAN": {"C_Q_MHz": 4.15, "η": 0.95}, "C_Q_MHz": {"r²SCAN": -5.29, "LAK": -5.65, "HSE06": -5.26}, "η": {"r²SCAN": 0.52, "LAK": 0.48, "HSE06": 0.51}}, {"nucleus": "⁷¹Ga of atom 66", "is": "the nearest metal to an H on metal", "neighbours": "O at 1.85, 1.86, 2.04 and 2.12 Å; H at 1.67 Å; nearest metal Ga at 3.10 Å", "from_the_defect_Å": 1.67, "in_the_perfect_film": "O at 1.90, 1.91, 1.91, 2.01 and 2.04 Å; nearest metal In at 2.99 Å", "moved_from_there_Å": 0.09, "in_the_perfect_film_in_r²SCAN": {"C_Q_MHz": 14.3, "η": 0.18}, "C_Q_MHz": {"r²SCAN": 25.9, "LAK": 26.2, "HSE06": 26.6}, "η": {"r²SCAN": 0.94, "LAK": 0.94, "HSE06": 0.93}}], "other_atoms_within_4_Å": {"columns": "the atom (and its neighbours), its distance from the defect in Å, C_Q in MHz in the perfect film in r²SCAN, the same here in r²SCAN, LAK and HSE06, and η here in r²SCAN", "rows": ["O 173 (InGa2) 1.92 4.81 3.94 3.64 4.16 0.42", "O 152 (InGa2, was InGa3) 2.14 1.73 4.13 3.88 4.32 0.49", "In 32 (4 O and 1 H, was 5 O) 2.22 205 252 249 267 0.92", "Ga 45 (4 O, was 5 O) 2.28 -11.4 18.0 18.1 -18.4 0.99", "O 80 (In3) 2.45 4.01 4.21 3.82 4.50 0.34", "O 84 (Ga3) 2.48 5.14 5.89 5.46 6.13 0.21", "In 11 (6 O) 2.52 -121 108 106 113 0.72", "O 125 (In2Ga) 2.63 5.61 6.00 5.59 6.25 0.56", "In 18 (6 O, was 5 O) 2.67 -359 -347 -345 -366 0.44", "Ga 47 (4 O) 2.77 25.3 23.5 23.6 24.2 0.29", "O 81 (InGa2) 2.83 4.10 4.73 4.41 4.93 0.47", "In 21 (6 O) 2.86 160 108 107 113 0.75", "O 178 (In2Ga, was In2Ga2) 2.91 1.91 2.80 2.66 2.91 0.47", "O 76 (In3) 2.95 4.49 4.03 3.68 4.27 0.35", "Ga 54 (4 O, was 5 O) 2.96 -31.5 30.3 30.6 31.3 0.92", "In 25 (5 O) 2.99 -292 242 239 252 0.98", "O 82 (In2Ga) 3.01 4.95 4.94 4.59 5.11 0.62", "O 116 (In3) 3.18 3.30 3.11 2.88 3.32 0.95", "O 95 (InGa2) 3.19 5.75 5.90 5.48 6.15 0.64", "In 15 (5 O) 3.31 -100 -141 -140 -150 0.57", "O 87 (In3Ga) 3.32 3.75 4.26 4.02 4.42 0.56", "O 112 (In3Ga) 3.41 2.20 2.24 2.20 2.25 0.64", "Ga 42 (4 O) 3.42 -20.7 -16.1 -16.1 -16.8 0.80", "O 140 (InGa2) 3.43 5.14 5.75 5.43 5.95 0.39", "O 154 (In2Ga) 3.55 6.48 6.28 5.83 6.55 0.19", "Ga 64 (5 O) 3.72 7.7 -6.6 -6.7 -7.0 0.91", "O 161 (In2Ga) 3.82 5.44 5.96 5.51 6.23 0.21", "O 155 (In2Ga) 3.84 5.10 4.92 4.58 5.18 0.17", "O 78 (In2Ga) 3.88 4.50 4.66 4.38 4.87 0.56", "O 88 (In2Ga2) 3.89 -3.17 -3.57 -3.54 -3.57 0.31", "O 109 (In3Ga) 3.91 -2.18 -2.55 -2.42 -2.66 0.42", "O 137 (Ga3) 3.95 4.59 5.62 5.22 5.81 0.37"]}, "run_times": ["r²SCAN ground state, with core levels and field gradients, in VASP, 2 runs (180 to 181 atoms): 744 to 792 s each on 16 vCPUs (AMD EPYC, Intel Xeon).", "LAK ground state, with core levels and field gradients, in VASP (181 atoms): 961 s on 16 vCPUs (Intel Xeon).", "HSE06 ground state, with core levels and field gradients, in VASP (181 atoms): 2,937 s on 16 vCPUs (AMD EPYC)."]}